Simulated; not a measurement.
{"formula": "CuMg2F6", "space_group": "P4_2/mnm", "property": "relaxed structure and formation energy", "method": {"name": "r²SCAN+U (U = 3 eV on Cu)", "program": "dft", "known_error": "On oxides, oxysalts and halides of mono- and divalent Cu in our tests, each left out of the fit of its elements' energies, it missed measured formation enthalpies by 0.02 eV per atom on average. Its competing phases and elements may have used one too. Put on one zero, their energies agreed within 0.13 meV per atom in nine of ten, but about one magnetic run in fifty ended in another state."}, "notes": ["A learned potential took the relaxation's first steps, and DFT finished it. No distortion of lower symmetry was looked for, except any that an order of spins or orbitals brings, so the crystal may be unstable against one.", "The hull is built from a list of measured and predicted phases of these elements, in the same method. Most of those were relaxed by a learned potential and then loosely by DFT, which in a few left the potential's cell as it was.", "The energies of the metals with a U, and of O₂, F₂ and Cl₂, each have a shift that is fitted to measured formation enthalpies.", "A label such as F1 counts that element's sites, in the structure's order.", "The formation energy is relative to Cu's fitted energy, hcp Mg and F₂'s fitted energy.", "Its gap is called direct or indirect in the zone of the magnetic cell, which is twice as large as the crystal's primitive cell and folds its bands.", "In our tests on five chlorides and bromides, the gap in r²SCAN with a U was up to 1.5 eV too narrow. We have tested no fluoride, whose gap may be several eV too narrow.", "r²SCAN+U can choose the wrong magnetic order, or give one to a crystal that really has none."], "caution": "Some of these results are doubtful; see the notes after them.", "values": {"formation_energy_eV_per_atom": -3.176, "energy_above_hull_meV_per_atom": 16, "band_gap_eV": 2.88, "gap_is_direct": true, "least_direct_gap_eV": 2.88, "density_g_per_cm3": 3.81, "volume_Å3_per_atom": 10.95, "magnetic_order": "antiferromagnetic", "kind_of_order_is_decided_in_this_method": true, "net_moment_μB_per_formula_unit": 0.0, "dimensions_of_bonding": 3, "is_polar": false, "nearest_neighbours_Å": {"Cu–F": 1.94, "Mg–F": 1.94}, "neighbours": {"Cu": "6 F (2 at 1.94 and 4 at 2.07 Å) [CuF₆ octahedron, angles 78 to 102°]", "Mg": "6 F (2 at 1.94, 2 at 1.99 and 2 at 2.05 Å) [MgF₆ octahedron, angles 79 to 99°]", "F1": "1 Cu at 1.94 Å and 2 Mg at 2.05 Å", "F2": "2 Mg at 1.94 and 1.99 Å and 1 Cu at 2.07 Å"}, "shortest_distances_of_other_pairs_Å": {"Cu–Mg": 3.11, "Mg–Mg": 3.15}, "lowest_mixture_of_other_formulas": [{"formula": "MgF2", "space_group": "P4_2/mnm", "share_of_atoms": 0.667, "formation_energy_eV_per_atom": -3.849, "structure_is_from": "the Materials Project"}, {"formula": "CuF2", "space_group": "P2_1/c", "share_of_atoms": 0.333, "formation_energy_eV_per_atom": -1.878, "structure_is_from": "the Materials Project"}], "energy_above_that_mixture_meV_per_atom": 16}, "structure": {"cell": {"a": 4.586, "c": 9.368}, "sites": [["Cu", "2a", 0, 0, 0], ["Mg", "4e", 0, 0, 0.3319], ["F", "4f", 0.2987, 0.2987, 0], ["F", "8j", 0.2996, 0.2996, 0.3284]], "relaxed_in": "r²SCAN+U (U = 3 eV on Cu)", "before_relaxation": {"source": "a calculated one from the Alexandria database", "space_group": "P4_2/mnm", "cell": {"a": 4.692, "c": 9.378}, "sites": [["Cu", "2a", 0, 0, 0], ["Mg", "4e", 0, 0, 0.3326], ["F", "4f", 0.3056, 0.3056, 0], ["F", "8j", 0.3015, 0.3015, 0.3297]]}}, "notes_on_the_results": {"notes": ["Learned potentials relaxed some other structures of this formula and put them higher, and DFT didn't calculate them. The nearest is in space group Cmce, and is estimated to lie about 60 meV per atom higher.", "The relaxed crystal is itself among the listed phases, one from Alexandria.", "Occupations of the d shells' natural orbitals, out of 1 for each spin, with U = 3 eV on Cu: Cu, majority 1.00 × 2, 0.99 × 3 and minority 1.00 × 4, 0.17.", "The electrons with a U may settle in several states, and this is the lowest that a search found in this cell."]}, "run_times": {"relaxation_and_ground_state": ["The learned potential PET-MAD, first guess at the structure, which DFT may not use (18 atoms): 16 s on 4 vCPUs (AMD EPYC).", "r²SCAN+U single point, 10 runs: from 8 s (18 atoms, 75 k-points, light settings) to 32 s (36 atoms, 32 k-points, spin-polarised, light settings) on 4 vCPUs (AMD EPYC), summing to 3.2 min.", "r²SCAN+U single point, 4 runs (spin-polarised): from 9 s (36 atoms, 32 k-points, light settings) to 43 s (36 atoms, 96 k-points) on 16 vCPUs (AMD EPYC), summing to 80 s.", "r²SCAN+U search for the lowest filling of the orbitals, 2 runs (spin-polarised, light settings): 20 s (36 atoms, 8 k-points) and 59 s (18 atoms, 16 k-points) on 4 vCPUs (AMD EPYC).", "r²SCAN+U relaxation (18 atoms, 75 k-points, spin-polarised, 6 steps): 11 s on 16 vCPUs (AMD EPYC).", "r²SCAN+U single point with band energies, 2 runs (36 atoms, 96 k-points, spin-polarised): 60 s (bands at 42 k-points) and 75 s (bands at 53 k-points) on 16 vCPUs (AMD EPYC).", "Together these used 79 vCPU-minutes."]}}